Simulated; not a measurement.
{"formula": "Li2Ni3SbO8", "space_group": "R-3", "property": "refractive index and optical absorption", "method": {"name": "r²SCAN+U by independent particles, moved to HSE06's gap, without excitons, local fields, phonons or spin–orbit coupling", "program": "dft", "known_error": "We have no test on magnets, and in our tests on 54 other crystals with direct gaps over 1.2 eV, it missed the refractive index measured below the gap by 3% on average."}, "notes": ["The onsets share the error of HSE06's gap. In our tests on 44 magnetic insulators of 3d metals, HSE06 missed the measured gap, mostly an edge of absorption, by 0.7 eV on average, and was usually too wide.", "Coordinates of k are in the reciprocal axes of the conventional cell.", "The remaining notes are on the crystal's structure and ground state.", "In our tests on oxides, the gap in r²SCAN with a U missed measured ones by 0.5 eV on average, and was about as often too wide as too narrow.", "r²SCAN+U can choose the wrong magnetic order, or give one to a crystal that really has none."], "caution": "Some of these results are doubtful; see the notes after them.", "structure": {"cell": {"a": 5.8, "c": 14.688}, "sites": [["Li", "6c", 0, 0, 0.3718], ["Ni", "9d", 0.5, 0, 0.5], ["Sb", "3a", 0, 0, 0], ["O", "6c", 0, 0, 0.2278], ["O", "18f", 0.0263, 0.4843, 0.7512]], "relaxed_in": "r²SCAN+U (U = 2.4 eV on Ni)", "starting_structure": "a calculated one from the Alexandria database"}, "values": {"refractive_index_at_long_wavelengths": 2.25, "electronic_permittivity": 5.07, "refractive_index_at_589_nm": 2.46, "birefringence_at_long_wavelengths": 0.015, "birefringence_at_589_nm": 0.004, "abbe_number": null, "onset_of_direct_absorption_at_1_per_μm_eV": 2.59, "onset_above_band_gap_eV": 0.29, "onset_of_direct_absorption_at_10_per_μm_eV": 2.68, "direct_absorption_at_589_nm_per_μm": 0, "efficiency_of_an_ideal_solar_cell_0.5_μm_thick_by_direct_absorption_percent": 9.3}, "ground_state": {"method": "r²SCAN+U", "program": "dft", "energy_above_hull_meV_per_atom": 7, "magnetic_order": "ferromagnetic"}, "notes_on_the_results": {"notes": ["Every transition is moved up by 1.55 eV, which makes the least direct gap 2.59 eV, as in HSE06. The band gap in HSE06 is 2.30 eV, and without phonons nothing is absorbed between the two.", "The transition across r²SCAN+U's least direct gap, at a point near k = (0.39, 0.06, 0.12), is weak: its Kane energy 2|p|²/m is 0.03 eV, as a mean over polarisations (0.01 across c and 0.06 along c). The first transition at that point whose mean Kane energy is 1 eV or more lies 2.87 eV higher. But absorption is strong just above that gap, so the transition across the least direct gap doesn't describe the edge.", "The polarisations' onsets lie close together: their spread, from where one reaches 1 per μm to where all do, is 0.01 eV.", "Up to 10 eV, the mean ε₂, smoothed by 0.1 eV, has 5 peaks, of which the lowest in energy and the most prominent are 3.7 at 3.1 eV, 5.0 at 4.2 eV, 6.1 at 5.8 eV and 3.5 at 7.3 eV.", "The mean index rises by 0.3850 from 656 to 486 nm, for an Abbe number of 3.8, which doesn't count, since the crystal absorbs at or near those wavelengths.", "Sunlight (AM1.5G) offers 8.9 mA/cm² above the band gap of 2.30 eV, of which a film 500 nm thick on a mirror, with no reflection at its front, absorbs 5.1 by direct transitions. With only the radiative loss of a perfect absorber with that gap, a film's efficiency would be 9.3%. That is as uncertain as the absorption near the edge.", "The shift exceeds the gap that it corrects, so the strength of the absorption near the edge is uncertain. Where that absorption is strong, the index is uncertain too, even at long wavelengths. In a magnet one shift for all transitions is crude, and those within an ion's own shell, which colour many such crystals, are missing. If p, d or f levels of Sb form a band edge, spin–orbit coupling mixes them, which can brighten a weak or forbidden transition, though not one that parity forbids."]}, "run_times": {"this_property": ["HSE06 single point with band energies (14 atoms, 4×4×4 k-mesh, bands at 2 k-points, spin-polarised): 39 s on 16 vCPUs (Intel Xeon).", "r²SCAN+U single point with independent-particle optics (14 atoms, 400 k-points, 113 bands, k·p interpolation between the k-points, spin-polarised): 40 s on 16 vCPUs (Intel Xeon).", "r²SCAN+U single point with independent-particle optics (14 atoms, 400 k-points, 1 k-point for the optics, 33 empty bands, spin-polarised): 42 s on 16 vCPUs (Intel Xeon).", "Together these used 32 vCPU-minutes."]}}